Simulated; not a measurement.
{"formula": "Ca3Cu2Zn2As4", "space_group": "P-3m1", "property": "point defect", "of": {"defect": "O on As's site", "site": ["As", "2d", "1/3", "2/3", 0.3876]}, "method": {"name": "HSE06 supercell at one k-point, with the atoms held where r²SCAN left them after a search in PBEsol, and corrected for its size", "program": "VASP 6.6.1, with our DFT code for the band gap and the permittivities, and pydefect 0.10.1 for the correction"}, "notes": ["Only the nearest neighbours are listed, so longer bonds may be left out.", "A shallow level's depth isn't the hybrid's own, since the model takes its mass and permittivity from the study in r²SCAN."], "caution": "Some of these results are doubtful; see the notes after them.", "values": {"host_band_gap_eV": 0.67, "stable_charges": [0, -1], "transition_levels": [{"charges": "0/-1", "above_valence_band_eV": 0.0, "below_conduction_band_eV": 0.67, "kind": "shallow acceptor"}]}, "structure": {"cell": {"a": 4.155, "c": 14.911}, "sites": [["Ca", "1a", 0, 0, 0], ["Ca", "2c", 0, 0, 0.2661], ["Cu", "2d", "1/3", "2/3", 0.1347], ["Zn", "2d", "1/3", "2/3", 0.5616], ["As", "2d", "1/3", "2/3", 0.3876], ["As", "2d", "1/3", "2/3", 0.8669]], "relaxed_in": "r²SCAN", "starting_structure": "a calculated one from the Open Quantum Materials Database"}, "ground_state": {"method": "r²SCAN", "program": "our DFT code", "energy_above_hull_meV_per_atom": 0, "magnetic_order": "none"}, "notes_on_the_results": {"notes": ["Charges from +1 to −3 were calculated, in a supercell of 77 atoms whose images lie 11.0 Å apart. There, at one mean-value k-point, away from Γ, VASP relaxed 21 defect structures with PBEsol, and then, with r²SCAN, the best at each charge that the defect held. A relaxation stops, often at its first step in the second functional, once it is predicted to gain under 4 meV more in the first or 8 meV in the second, and that gain is counted. One that runs out of steps may have up to 50 meV left. The size correction (after Kumagai and Oba) uses a static permittivity of 17 to 21 by axis, from our DFT code's perturbation theory with r²SCAN. That functional gives this crystal a direct gap of only 0.21 eV, so the permittivity is a rough one, from a coarse k-mesh that avoids the points of high symmetry. Of two sites it is on the one that is lowest at a charge of +1, by 0.78 eV in PBEsol. Its other charges were started only there, and on another site its levels may differ.", "VASP then ran HSE06 on four of the defect's structures and on the perfect cell, with the atoms held. Those are the states that were stable in r²SCAN or might become so, and the hybrid hasn't tested any other charge. The valence-band top is the perfect cell's highest level, moved by r²SCAN's step from its k-point to the true top, and the gap of 0.7 eV is HSE06's by our DFT code.", "As the Fermi level rises through the gap, the defect's charge goes from 0 to −1. (0/−1) is shallow: no deeper state of its hole was found, and a hydrogen-like model with a calculated band mass of 0.25 free-electron masses binds it by under 0.01 eV. No positive state was found to be stable in the gap.", "Counting from the valence-band top, the study from r²SCAN's energies, in the same gap, has (0/−1) shallow, under 0.01 eV from the valence-band top by a hydrogen-like model; (−1/−2) at 0.65 eV. Not all of that study's levels are settled.", "At a charge of −1, it has 1 Cu at 2.17 Å and 3 Ca at 2.18 Å, where As had 4 Zn at 2.52 to 2.59 Å and 3 Ca at 3.01 Å (of which 4 Zn are now 3.37 to 3.70 Å away), and lies 1.6 Å off the site.", "In HSE06 some of the charge is in a band at a charge of 0, so that state is left out.", "These further numbers aren't settled. A state at a charge of 0 isn't counted, since some of the charge is in a band. If it is counted, then by HSE06's own states, at 0, −1, −2 and −3, (0/−1) lies 0.27 eV inside the valence band. The energy of so spread a hole depends on the cell. At its one k-point, the perfect crystal's highest filled level lies 0.50 eV below the valence-band top, and the hole gains up to 0.08 eV by exchange with itself.", "The remaining notes are on the crystal's structure and ground state.", "In r²SCAN, a gap as narrow as this crystal's is often half the real one, or less."], "on_the_method": {"known_error": "Twenty donors' levels were 0.13 eV from measured ones on average, but the eight deeper than 0.1 eV were 0.3 off and the worst 1.2."}}, "run_times": {"this_property": ["Our DFT code, r²SCAN single point (11 atoms, 72 k-points): 8 s on 4 vCPUs (AMD EPYC).", "Our DFT code, HSE06 single point with band energies, 3 runs (11 atoms, 98 k-points): from 69 s (bands at 1 k-point) to 2.2 min (bands at 4 k-points) on 16 vCPUs (AMD EPYC), summing to 4.7 min.", "Our DFT code, r²SCAN single point with band energies (11 atoms, 98 k-points, bands at 4 k-points): 7 s on 4 vCPUs (AMD EPYC).", "Our DFT code, r²SCAN DFPT permittivity and Born charges with their ground state (11 atoms, 54 k-points): 3.0 min on 16 vCPUs (AMD EPYC).", "Our DFT code, r²SCAN DFPT Γ-point phonons with their ground state (11 atoms, 54 k-points): 8.1 min on 16 vCPUs (AMD EPYC).", "pydefect, finite-size charge corrections, 24 runs: 2 to 4 s each on 4 vCPUs (AMD EPYC), summing to 61 s.", "Its runs, timed or not, include those on the perfect crystal, and the semilocal search for the defect's structures."]}}